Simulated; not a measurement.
{"formula": "KNa2O(OH)", "space_group": "I4mm", "property": "point defect", "of": {"defect": "O vacancy", "site": ["O", "2a", 0, 0, 0.364]}, "method": {"name": "HSE06 supercell at one k-point, with the atoms held where r²SCAN left them after a search in PBEsol, and corrected for its size", "program": "VASP 6.6.1, with our DFT code for the band gap and the permittivities, and pydefect 0.10.1 for the correction", "known_error": "Seven anion vacancies' levels were 0.5 eV from measured ones on average."}, "notes": ["The remaining notes are on the crystal's structure and ground state.", "The gap in r²SCAN is typically 20 to 30% too narrow, by our tests."], "caution": "Some of these results are doubtful; see the notes after them.", "values": {"host_band_gap_eV": 3.84, "stable_charges": [2, 1, 0], "further_charges_may_be_stable": true, "transition_levels": [{"charges": "+2/+1", "above_valence_band_eV": 1.68, "below_conduction_band_eV": 2.16}, {"charges": "+1/0", "above_valence_band_eV": 2.36, "below_conduction_band_eV": 1.49}]}, "structure": {"cell": {"a": 3.901, "c": 10.448}, "sites": [["K", "2a", 0, 0, 0], ["Na", "4b", 0, 0.5, 0.2416], ["O", "2a", 0, 0, 0.364], ["O", "2a", 0, 0, 0.6302], ["H", "2a", 0, 0, 0.4601]], "relaxed_in": "r²SCAN", "starting_structure": "a calculated one, made by putting other elements into a structure from the Materials Project or the Crystallography Open Database and relaxing it with the learned potential PET-OMat"}, "ground_state": {"method": "r²SCAN", "program": "our DFT code", "energy_above_hull_meV_per_atom": 41, "magnetic_order": "none"}, "notes_on_the_results": {"notes": ["Charges from +2 to 0 were calculated, in a supercell of 54 atoms whose images lie 9.8 Å apart. There, at one mean-value k-point, away from Γ, VASP relaxed seven defect structures with PBEsol, and then, with r²SCAN, the best at each charge that the defect held. A relaxation stops, often at its first step in the second functional, once it is predicted to gain under 4 meV more in the first or 8 meV in the second, and that gain is counted. One that runs out of steps may have up to 50 meV left. The size correction (after Kumagai and Oba) uses a static permittivity of 8.2 to 14.2 by axis. Of two sites it is on the one that is lowest at a charge of +2, by 0.46 eV in PBEsol. Its other charges were started only there, and on another site its levels may differ.", "VASP then ran HSE06 on three of the defect's structures and on the perfect cell, with the atoms held. Those are the states that were stable in r²SCAN or might become so, and the hybrid hasn't tested any other charge. The valence-band top is the perfect cell's highest level, moved by r²SCAN's step from its k-point to the true top, and the gap of 3.8 eV is HSE06's by our DFT code.", "As the Fermi level rises through the gap, the defect's charge goes from +2 to +1, then 0. (+2/+1) lies 1.68 eV above the valence-band top and 2.16 eV below the conduction-band bottom. (+1/0) lies 2.36 eV above the valence-band top and 1.49 eV below the conduction-band bottom. No negative state was found to be stable in the gap.", "Counting from the valence-band top, the study from r²SCAN's energies, in the same gap, has (+2/+1) at 1.66 eV; (+1/0) at 2.11 eV.", "At a charge of +2, its nearest H (at first 1.00 Å away) moves about 0.85 Å outwards. At a charge of +1, with one unpaired electron, its nearest H (at first 1.00 Å away) moves about 0.95 Å outwards. At a charge of 0, one H atom nearby moves 1.4 Å, into the empty site, and then has 4 Na at 2.25 Å.", "At a charge of +2, HSE06 leaves a force of 0.8 eV/Å, net of any in the perfect cell, on an atom, so that state might gain up to some tenths of an eV by relaxing.", "No run was made at a negative charge, since the search stops where PBEsol shows no level of the defect's own for more electrons, so such a state isn't ruled out.", "At a charge of 0 it has in effect become H on O's site beside a vacancy of H. No barrier to that change was calculated, so a plain vacancy may persist, with other levels. Only the nearest neighbours are listed, so longer bonds may be left out.", "HSE06 often makes so wide a gap too narrow, by a few tenths of an eV or, in the widest, by over 2 eV, so levels may lie further from one edge or both than is given, and one just inside the true gap may be missed."]}, "run_times": {"this_property": ["Our DFT code, r²SCAN single point (6 atoms, 128 k-points): 5 s on 4 vCPUs (Intel Xeon).", "Our DFT code, HSE06 single point with band energies, 2 runs (6 atoms, 147 k-points): 2.6 min (bands at 2 k-points) and 2.7 min (bands at 1 k-point) on 16 vCPUs (Intel Xeon).", "Our DFT code, r²SCAN single point with band energies (6 atoms, 243 k-points, bands at 4 k-points): 5 s on 4 vCPUs (Intel Xeon).", "Our DFT code, r²SCAN DFPT Γ-point phonons, permittivity and Born charges with their ground state (6 atoms, 128 k-points, further k-points of its own for the field's response): 17 s on 4 vCPUs (Intel Xeon).", "pydefect, finite-size charge corrections, 10 runs: 1 to 4 s each on 4 vCPUs, summing to 23 s.", "Its runs, timed or not, include those on the perfect crystal, and the semilocal search for the defect's structures."]}}